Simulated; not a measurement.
{"formula": "PrSbO4", "space_group": "P2_1/c", "property": "dielectric response", "method": {"name": "r²SCAN perturbation theory, at 0 K", "program": "our DFT code", "known_error": "In our tests against measurements, in r²SCAN, electronic permittivities of main-group and closed-shell compounds were typically 4% too high (65 crystals), and static ones under 20 were 4% off (85, mostly measured at room temperature); in oxides with 4f in the core, three electronic ones were within 7% and four static ones under 30 were 1 to 22% off."}, "notes": ["The indices and the reflectance, at normal incidence, hold well below the gap and above the vibrations, and the polarisability is by Clausius and Mossotti's relation. A single permittivity is a mean over directions, and the single index and the reflectance follow from the mean electronic permittivity. The principal indices are listed lowest first, and the birefringence is their spread.", "Tensors have x along a and y in the plane of a and b, and a Born tensor is that of the atom at its site's listed position, with a row for each direction of the field. An element's sites are numbered in the structure's order.", "The listed frequencies are harmonic, at Γ and transverse, with each degenerate set given once. Stability away from Γ wasn't calculated.", "The values leave out spin–orbit coupling.", "The remaining notes are on the crystal's structure and ground state.", "Pr is calculated as trivalent, with its 4f electrons held in the core, so their moment and levels are left out. Its PAW file is pslibrary's, regenerated with an added f projector that was set by agreement with VASP.", "Pr's filled 4f level can really lie above the anions' bands, and narrow the gap greatly.", "The gap in r²SCAN is usually too narrow, unless a real 4f level lies inside it.", "The ground state's values with spin–orbit coupling are our DFT code's without it, plus the changes that VASP finds in r²SCAN, since our DFT code can't add it with our PAW files that hold 4f electrons in the core."], "caution": "The crystal's structure or ground state is in some doubt; see the notes after the results.", "structure": {"cell": {"a": 7.696, "b": 5.564, "c": 7.724, "beta": 100.81}, "sites": [["Pr", "4e", 0.1532, 0.2262, 0.4014], ["Sb", "4e", 0.3361, 0.7322, 0.1999], ["O", "4e", 0.1212, 0.5246, 0.1735], ["O", "4e", 0.1721, 0.5052, 0.6321], ["O", "4e", 0.333, 0.6472, 0.9467], ["O", "4e", 0.4412, 0.0872, 0.7936]], "relaxed_in": "r²SCAN", "starting_structure": "a calculated one from the Materials Project"}, "values": {"static_permittivity": 15.1, "electronic_permittivity": 4.15, "ionic_permittivity": 11.0, "refractive_index": 2.04, "principal_refractive_indices": [2.004, 2.047, 2.063], "birefringence": 0.059, "reflectance_below_the_gap": 0.117, "electronic_polarisability_Å3_per_formula_unit": 9.94, "static_permittivity_tensor": [[16.1, 0, 2.2], [0, 14.8, 0], [2.2, 0, 14.5]], "electronic_permittivity_tensor": [[4.02, 0, 0.03], [0, 4.26, 0], [0.03, 0, 4.18]], "born_charges_e": [{"site": "Pr", "mean": 4.08, "tensor": [[3.77, 0.15, -0.08], [0, 4.37, 0.03], [-0.12, 0.04, 4.09]]}, {"site": "Sb", "mean": 4.99, "tensor": [[4.76, -0.21, 0.01], [0.3, 5.06, -0.02], [0.02, 0.58, 5.17]]}, {"site": "O1", "mean": -2.38, "tensor": [[-2.65, 0, -0.18], [0.01, -2.4, 0.23], [-0.09, 0.22, -2.09]]}, {"site": "O2", "mean": -2.31, "tensor": [[-1.83, -0.29, -0.02], [-0.26, -2.61, -0.33], [-0.01, -0.37, -2.48]]}, {"site": "O3", "mean": -2.22, "tensor": [[-1.52, -0.36, 0.33], [-0.32, -1.95, -0.14], [0.28, 0.03, -3.2]]}, {"site": "O4", "mean": -2.16, "tensor": [[-2.53, -0.73, -0.07], [-0.56, -2.47, -0.37], [-0.08, -0.38, -1.49]]}], "infrared_active_frequencies_cm-1": [85, 110, 142, 146, 150, 167, 191, 211, 213, 221, 225, 270, 276, 297, 304, 312, 333, 343, 366, 399, 404, 427, 440, 470, 510, 550, 563, 610, 657, 675, 693, 738, 753], "permittivity_that_each_adds": [0.15, 2.4, 0.0, 0.81, 1.01, 0.25, 0.0, 0.1, 0.11, 0.02, 0.24, 0.36, 0.38, 0.2, 0.41, 0.32, 0.01, 1.49, 0.4, 0.49, 0.26, 0.28, 0.14, 0.29, 0.21, 0.18, 0.0, 0.06, 0.18, 0.1, 0.06, 0.02, 0.02], "other_optical_frequencies_cm-1": [63, 97, 102, 103, 137, 147, 150, 158, 168, 180, 190, 213, 229, 268, 276, 291, 304, 334, 350, 365, 374, 374, 421, 435, 450, 450, 487, 529, 532, 559, 595, 648, 674, 677, 718, 756], "highest_polar_longitudinal_frequency_cm-1": 773}, "ground_state": {"method": "r²SCAN", "program": "our DFT code", "energy_above_hull_meV_per_atom": 0, "magnetic_order_without_4f_moments": "none"}, "notes_on_the_results": {"notes": ["Of the 11.0 that the ions add to the mean permittivity, 2.40 comes from the vibration at 110 cm⁻¹ (kinetic energy 46% Pr, 35% O and 19% Sb), 1.49 from that at 343 cm⁻¹ (89% O) and 1.01 from that at 150 cm⁻¹ (53% O, 35% Pr and 11% Sb). The lowest vibration that adds 0.1 or more is at 85 cm⁻¹ (88% Pr and 11% O), and adds 0.15. The polar vibrations' mean frequency, weighted by what each adds and taken over inverse squares, is 173 cm⁻¹.", "The lowest optical vibration's kinetic energy is 80% Pr and 12% Sb, and the highest one's 99% O.", "The structure's symmetry forbids piezoelectricity.", "The remaining notes are on the crystal's structure and ground state.", "Only estimates put some other structures of this formula higher, so one may still be lower. They rest partly on a stored DFT result in our DFT code's r²SCAN+rVV10, shifted by a fit to the scale of our DFT code's r²SCAN, and partly on a structure that a learned potential relaxed, and DFT didn't."]}, "run_times": {"this_property": ["Our DFT code, r²SCAN DFPT Γ-point phonons, permittivity and Born charges with their ground state (24 atoms, 32 k-points, 256-point k-mesh for the field's response in a reduced basis): 24 min on 16 vCPUs (Intel Xeon)."]}}